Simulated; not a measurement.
{"formula": "Na4IrO4", "space_group": "I4/m", "property": "dielectric response", "method": {"name": "r²SCAN finite displacements for the vibrations and the Born charges, by forces and Berry phases, and HSE06 perturbation theory for the electronic permittivity, at 0 K, in its magnetic order", "program": "our DFT code", "known_error": "In our tests of this method on magnetic insulators in which HSE06 gave a value, most of them with a U, the electronic permittivity was typically 5% from the measured one (12 crystals, whose mean errors reached 10%), and the static one typically 7% (15, many measured at room temperature, whose mean errors reached 21%), but no tested crystal had a moment on a 4d or 5d metal."}, "notes": ["Perturbation theory here doesn't take r²SCAN with spin, so the electronic permittivity is HSE06's, on the same structure.", "The indices and the reflectance, at normal incidence, hold well below the gap and above the vibrations, and the polarisability is by Clausius and Mossotti's relation. A single permittivity is a mean over directions, and the single index and the reflectance follow from the mean electronic permittivity. The principal indices are listed lowest first, and the birefringence is their spread.", "Tensors have x along a and y in the plane of a and b, and a Born tensor is that of the atom at its site's listed position, with a row for each direction of the field.", "The listed frequencies are harmonic, at Γ and transverse, with each degenerate set given once. Stability away from Γ wasn't calculated.", "The values leave out spin–orbit coupling.", "The remaining notes are on the crystal's structure and ground state.", "With spin–orbit coupling a gap in r²SCAN is usually too narrow, so it needn't be nearer the real one than the gap without.", "The magnetic orders were compared without spin–orbit coupling, which is strong on Ir, and can change which is lowest.", "r²SCAN can choose the wrong magnetic order, or give one to a crystal that really has none."], "caution": "Some of these results are doubtful; see the notes after them.", "structure": {"cell": {"a": 7.105, "c": 4.703}, "sites": [["Na", "8h", 0.1966, 0.4085, 0], ["Ir", "2a", 0, 0, 0], ["O", "8h", 0.0846, 0.7441, 0]], "relaxed_in": "r²SCAN", "starting_structure": "a calculated one from the Materials Project"}, "values": {"static_permittivity": 7.88, "electronic_permittivity": 3.52, "ionic_permittivity": 4.36, "refractive_index": 1.87, "principal_refractive_indices": [1.65, 1.978, 1.978], "birefringence": 0.328, "reflectance_below_the_gap": 0.093, "electronic_polarisability_Å3_per_formula_unit": 12.9, "static_permittivity_tensor": [[9.1, 0, 0], [0, 9.1, 0], [0, 0, 5.42]], "electronic_permittivity_tensor": [[3.91, 0, 0], [0, 3.91, 0], [0, 0, 2.72]], "born_charges_e": [{"site": "Na", "mean": 1.11, "tensor": [[0.9, 0.1, 0], [0.14, 1.32, 0], [0, 0, 1.1]]}, {"site": "Ir", "mean": 2.43, "tensor": [[4.24, 0.07, 0], [-0.07, 4.24, 0], [0, 0, -1.18]]}, {"site": "O", "mean": -1.72, "tensor": [[-1.4, 0.68, 0], [0.68, -2.94, 0], [0, 0, -0.81]]}], "infrared_active_frequencies_cm-1": [155, 159, 236, 304, 398, 580], "permittivity_that_each_adds": [1.42, 0.45, 0.39, 0.45, 0.69, 0.96], "other_optical_frequencies_cm-1": [181, 190, 199, 206, 229, 234, 285, 298, 321, 455, 594, 709], "highest_polar_longitudinal_frequency_cm-1": 697}, "ground_state": {"method": "r²SCAN", "program": "our DFT code", "energy_above_hull_meV_per_atom": 0, "magnetic_order": "antiferromagnetic"}, "repeats": [{"of": "the dielectric response", "report": ["The electronic permittivity wasn't repeated. ", "VASP calculated the Born charges from Berry phases, and the vibrations at Γ from displacements, in r²SCAN, for the crystal as our DFT code relaxed it, in its magnetic order.", "Born charges in e, as means over directions: Na +1.10 (principal values +0.87, +1.10 and +1.34), Ir +2.43 (principal values −1.18, +4.23 and +4.23), O −1.71 (principal values −3.19, −1.14 and −0.80).", "Optical vibrations at Γ, without the longitudinal shift, run from 156 to 710 cm⁻¹, and number 24. The lowest one's kinetic energy is 77% Na and 20% Ir, and the highest one's 100% O. With our DFT code's electronic permittivity, the highest frequency with the field of a long polar wave is 710 cm⁻¹.", "With our DFT code's electronic part, whose mean is 3.52, VASP's charges and vibrations give a static permittivity of 9.00 in the plane of a and b and 5.28 along c, with a mean of 7.76. The polar vibrations' mean frequency, weighted by what each adds and taken over inverse squares, is 214 cm⁻¹.", "The repeat took the electronic permittivity from our DFT code, so it doesn't test that."]}], "notes_on_the_results": {"notes": ["Of the 4.36 that the ions add to the mean permittivity, 1.42 comes from the vibration at 155 cm⁻¹ (kinetic energy 77% Na and 20% Ir), 0.96 from that at 580 cm⁻¹ (88% O and 12% Ir) and 0.69 from that at 398 cm⁻¹ (88% O). The polar vibrations' mean frequency, weighted by what each adds and taken over inverse squares, is 213 cm⁻¹.", "The lowest optical vibration's kinetic energy is 77% Na and 20% Ir, and the highest one's 100% O.", "Where the gap without exact exchange is narrow or closed, as it is here, HSE06's electronic permittivity can be far off.", "The structure's symmetry forbids piezoelectricity.", "For comparison, the crystal was relaxed again and calculated wholly in PBEsol, with a U of 2.5 eV on Ir. Its volume there is 0.9% larger. Its gap on the k-mesh is then 0.93 eV. That gives a mean electronic permittivity of 4.35 and a static one of 9.13, with the lowest vibration at 145 cm⁻¹. That relaxation, and any run in PBEsol with phonons or Berry phases, count in this record's times, but not in its values.", "The remaining notes are on the crystal's structure and ground state.", "Learned potentials relaxed some other structures of this formula and put them higher, and DFT didn't calculate them, so one may still be lower.", "Without a U, the gap in r²SCAN of a compound with moments on an open d shell can be several times too narrow."]}, "run_times": {"this_property": ["Our DFT code, r²SCAN finite-difference Γ-point phonons with their ground state (18 atoms, 90 k-points, spin-polarised): 84 s on 16 vCPUs (AMD EPYC).", "Our DFT code, r²SCAN single point with Berry-phase polarisation, 11 runs (18 atoms, 288 k-points, spin-polarised): 7 to 55 s each on 16 vCPUs, summing to 6.0 min.", "Our DFT code, HSE06 single point (18 atoms, 45 k-points, spin-polarised): 20 s on 16 vCPUs (AMD EPYC).", "Our DFT code, HSE06 DFPT permittivity and Born charges with their ground state (18 atoms, 45 k-points, further k-points of its own for the field's response, spin-polarised): 3.3 min on 32 vCPUs (Intel Xeon).", "Our DFT code, PBEsol+U single point, 6 runs (18 atoms, spin-polarised): from 7 s (24 k-points, light settings) to 17 s (192 k-points) on 4 vCPUs (AMD EPYC), summing to 66 s.", "Our DFT code, PBEsol+U search for the lowest filling of the orbitals, 2 runs (18 atoms, 12 k-points, spin-polarised, light settings): 4 to 5 s each on 4 vCPUs (AMD EPYC).", "Our DFT code, PBEsol+U relaxation (18 atoms, 72 k-points, spin-polarised, 5 steps): 8 s on 16 vCPUs (AMD EPYC).", "Our DFT code, PBEsol+U single point with band energies, 2 runs (18 atoms, 160 k-points, spin-polarised): 14 s (bands at 87 k-points) and 16 s (bands at 25 k-points) on 16 vCPUs (AMD EPYC).", "Our DFT code, PBEsol+U single point with band energies (18 atoms, 160 k-points, bands at 6 k-points, spin-polarised): 18 s on 4 vCPUs (AMD EPYC).", "Our DFT code, PBEsol+U DFPT Γ-point phonons, permittivity and Born charges with their ground state (18 atoms, 90 k-points, further k-points of its own for the field's response, spin-polarised): 1.9 min on 16 vCPUs (Intel Xeon).", "Together these used 4.6 vCPU-hours."]}}